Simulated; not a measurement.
{"formula": "Yb2MgS4", "space_group": "Fd-3m", "property": "surface energy and band edges", "of": {"face": "(1 0 0)", "terminations": ["half a plane of Mg, with Yb2S4 at 1.38 Å beneath it as cut", "half a plane of Mg, with Yb2S4 at 1.38 Å beneath it as cut"]}, "method": {"name": "r²SCAN on a slab", "program": "dft", "known_error": "Magnets with a gap are untested, and on ten faces of other crystals ionisation energies were on average 0.8 eV too low in r²SCAN and 0.4 eV off in HSE06, and up to 1.7 and 1.1 too low."}, "notes": ["The slab was started in the crystal's magnetic order, and no other was tried at the face.", "Its f electrons can settle in other orbitals than the crystal's, which isn't checked directly. In our tests that moved a metal's surface energy by about 0.1 J/m², and made an oxide's far too high.", "The band edges given are the crystal's own.", "The surface stress is rough: in our test on one face of a metal, it went from 0.8 to 1.9 N/m with the mesh and the thickness.", "The moments are sizes, for each element's outermost atoms, however deep those lie. Each is within a sphere whose radius is about 0.4 of its atom's shortest bond, so a change in that bond at the face changes the value by that alone.", "The cut leaves half of one plane on each side, and a face that ends in a whole plane can have very different values.", "The cut breaks 6.6 Yb–S (2.70 Å) and 3.3 Mg–S (2.47 Å) bonds per nm², for the two new faces together.", "The slab's two sides end in the same planes, but their atoms may lie differently, so its energy and stress are their means, and any pair of numbers has one for each.", "The slab's atoms weren't shaken in DFT, so any distortion that orders the orbitals at the face may have been missed. In our tests with a U on six faces whose ions have a choice of orbitals, shaking lowered two surface energies, by 12 and 23%.", "The slab is bare and stoichiometric. A learned potential (PET-OMat) chose its cut and starting positions, from which r²SCAN relaxed it, with its middle held. A reconstruction may have been missed.", "The values leave out spin–orbit coupling.", "The remaining notes are on the crystal's structure and ground state.", "r²SCAN binds trivalent Yb too weakly, by about 0.6 eV for each Yb atom beyond its usual error, and divalent YbCl₂ by 0.4, in our tests against measurement. It also puts Yb's filled 4f levels too high, which narrows the gap of a compound of divalent Yb or closes it.", "Beside the open 4f shell of trivalent Ce, Eu or Yb, the gap in r²SCAN usually opens at the 4f levels, and was 4 to 8 times too narrow in our tests on five oxides.", "r²SCAN can choose the wrong magnetic order, or give one to a crystal that really has none."], "caution": "Some of these results are doubtful; see the notes after them.", "values": {"mean_surface_energy_J_per_m2": 0.6, "ionisation_energy_eV": [5.76, 5.8], "electron_affinity_eV": [5.66, 5.7], "work_function_eV": [5.67, 5.71], "mean_tensile_surface_stress_averaged_over_directions_N_per_m": 1.1, "outer_atoms_move_out_from_slab_middle_A": [{"Mg": -1.71}, {"Mg": -1.47}], "moment_within_spheres_of_topmost_atoms_μB": [{"Yb": 0.7}, {"Yb": 0.71}], "their_moment_within_spheres_in_the_crystal_μB": [{"Yb": 0.75}, {"Yb": 0.75}]}, "structure": {"origin_choice": 2, "cell": {"a": 11.009}, "sites": [["Yb", "16c", 0, 0, 0], ["Mg", "8b", 0.375, 0.375, 0.375], ["S", "32e", 0.2453, 0.2453, 0.2453]], "relaxed_in": "r²SCAN", "starting_structure": "a measured one from the Crystallography Open Database", "slab": {"atoms": 112, "thickness_A": 22.0, "surface_cell": {"a": 7.78, "b": 15.57, "gamma": 90.0}}}, "ground_state": {"method": "r²SCAN", "program": "dft", "energy_above_hull_meV_per_atom": 57, "magnetic_order": "antiferromagnetic", "kind_of_order_is_decided_in_this_method": false}, "notes_on_the_results": {"notes": ["Relaxing forms new Mg–S bonds of 2.47 Å in place of severed ones.", "It moves Mg atoms by up to 2.7 Å, so the values are of a face that has rearranged, and may no longer end as it was cut.", "The slab has next to no gap. That may be because its faces have states of their own or charge passes between them, but also because its d or f electrons have filled other orbitals than in the crystal, so all its values are doubtful.", "A calculation of the band edges in HSE06 failed.", "The remaining notes are on the crystal's structure and ground state.", "Learned potentials relaxed some other structures of this formula and put them higher, and DFT didn't calculate them, so one may still be lower.", "The magnetic order is undecided, since the states that were compared may fill their orbitals differently.", "The ground state's band edges weren't searched for again with spin–orbit coupling, so its gap with that may be too wide."]}, "run_times": {"this_property": ["The learned potential PET-OMat, first guess at the structure, which DFT may not use (28 atoms): 10 s on 4 vCPUs (AMD EPYC).", "The learned potential PET-OMat, screening and relaxations of candidate slabs, 4 runs: from 46 s (at most 96 atoms, 1 face) to 5.0 min (at most 170 atoms, 2 faces) on 16 vCPUs, summing to 12 min.", "r²SCAN single point, 19 runs (spin-polarised): from 62 s (28 atoms, 60 k-points) to 24 min (56 atoms, 35 k-points, cell with vacuum) on 16 vCPUs (Intel Xeon), summing to 2.4 h.", "r²SCAN single point, 7 runs (spin-polarised, cell with vacuum): from 10 min (84 atoms, 35 k-points) to 26 min (112 atoms, 28 k-points) on 32 vCPUs, summing to 2.3 h.", "r²SCAN relaxation in a fixed cell, 13 runs (spin-polarised, cell with vacuum): from 3.9 min (56 atoms, 6 k-points, 5 steps) to 39 min (84 atoms, 15 k-points, 8 steps) on 16 vCPUs, summing to 3.1 h.", "r²SCAN relaxation in a fixed cell, 2 runs (spin-polarised, cell with vacuum): 21 min (112 atoms, 15 k-points, 6 steps) and 34 min (84 atoms, 20 k-points, 19 steps) on 32 vCPUs (Intel Xeon).", "r²SCAN single point with band energies (112 atoms, 28 k-points, bands at 17 k-points, spin-polarised, cell with vacuum): 19 min on 32 vCPUs (Intel Xeon).", "r²SCAN single point with band energies (28 atoms, 18 k-points, bands at 1 k-point, spin-polarised): 38 s on 4 vCPUs (Intel Xeon).", "r²SCAN single point with band energies, 2 runs (spin-polarised): 17 s (28 atoms, 32 k-points, bands at 1 k-point) and 26 min (84 atoms, 35 k-points, bands at 14 k-points, cell with vacuum) on 16 vCPUs (Intel Xeon).", "HSE06 single point with band energies (28 atoms, 18 k-points, bands at 2 k-points, spin-polarised): 17 min on 32 vCPUs (AMD EPYC).", "HSE06 single point, with its SCF unconverged, 10 runs (56 atoms, 6 k-points, spin-polarised, cell with vacuum): 27 to 52 min each on 32 vCPUs (Intel Xeon), summing to 6.8 h.", "Together these used 437 vCPU-hours.", "These runs were for 5 cuts of its faces together."]}}